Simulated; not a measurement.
{"formula": "Co2Rh2Ir3", "space_group": "C2/m", "property": "plasma frequency and Fermi velocity", "method": {"name": "r²SCAN", "program": "The DFT code and BoltzTraP2 26.3.1", "known_error": "In our tests on 28 metals, its plasma frequencies missed the measured ones by 13% in the median and were mostly too high, most of all in the magnets Fe and FeSn, at 1.7 and 2.6 times the measured."}, "notes": ["BoltzTraP2 interpolated the bands from 6731 irreducible k-points. The sums over the Fermi surface are at 300 K, without spin–orbit coupling. The plasma frequency is Drude's, unscreened. All electrons are taken to have one mean free path λ, which isn't calculated. Correlations that make electrons heavier are left out.", "These are the figures of the magnetic order that is given, and can change much with that order.", "The remaining notes are on the crystal's structure and ground state.", "r²SCAN puts the magnetic metals Cr, Fe and Co too low in energy beside many of their compounds, so one that has been made can seem unstable, most of all where that element is among its competing phases.", "r²SCAN can give a metal moments that are too large, or that the real one lacks, and can choose the wrong order."], "structure": {"cell": {"a": 8.801, "b": 2.677, "c": 7.892, "beta": 95.69}, "sites": [["Co", "4i", 0.4309, 0, 0.716], ["Rh", "4i", 0.2855, 0, 0.1456], ["Ir", "2a", 0, 0, 0], ["Ir", "4i", 0.1411, 0, 0.5665]], "relaxed_in": "r²SCAN", "starting_structure": "a calculated one from the Alexandria database"}, "values": {"plasma_frequency_eV": 4.43, "rms_fermi_velocity_1e5_m_per_s": 3.17, "resistivity_times_mean_free_path_1e-16_ohm_m2": 8.69, "lowest_plasma_frequency_eV": 3.1, "highest_plasma_frequency_eV": 6.02, "resistivity_times_mean_free_path_along_best_axis_1e-16_ohm_m2": 5.09, "resistivity_times_mean_free_path_along_worst_axis_1e-16_ohm_m2": 15.3}, "ground_state": {"method": "r²SCAN", "program": "dft", "energy_above_hull_meV_per_atom": 49, "magnetic_order": "antiferromagnetic"}, "notes_on_the_results": {"notes": ["The plasma frequency is 6.02 eV along b, 3.59 at 14° from the normal to the bc plane and 3.10 at 14° from c, with a root mean square of 4.43. On their own k-mesh, these sums have 0.99 states per eV and atom at the Fermi level.", "The resistivity times λ is 5.09 × 10⁻¹⁶ Ω m² along b, 11.9 at 13° from the normal to the bc plane and 15.3 at 13° from c, with a harmonic mean of 8.69."]}, "run_times": {"this_property": ["r²SCAN single point with band energies, 35 runs (14 atoms, 540 k-points, spin-polarised): from 57 s (bands at 121 k-points) to 2.0 min (bands at 355 k-points) on 16 vCPUs, summing to 48 min.", "BoltzTraP2, band interpolation and Boltzmann transport, 4 runs (14 atoms): from 9 s (38 bands, 313 irreducible k-points) to 40 s (38 bands, 2,245 irreducible k-points) on 4 vCPUs (AMD EPYC), summing to 73 s.", "BoltzTraP2, band interpolation and Boltzmann transport (14 atoms, 38 bands, 6,731 irreducible k-points): 2.0 min on 32 vCPUs (Intel Xeon).", "Together these used 14 vCPU-hours."]}}